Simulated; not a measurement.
{"formula": "C15H15N3O3S", "space_group": "P-1", "property": "effective masses", "method": {"name": "r²SCAN+rVV10 without spin–orbit coupling or phonons, as the bare bands' conductivity masses, averaged over each edge's carriers at 300 K", "program": "The DFT code and BoltzTraP2 26.3.1"}, "notes": ["A carrier's mass is the harmonic mean over directions.", "The distance to the next band is the least at one k-point, among the states within 0.1 eV of the edge.", "A density-of-states mass gives the effective density of states at 300 K, and can lie under the conductivity mass where a band isn't parabolic.", "Values are capped at 50 mₑ. A heavier mass is only rough, and the interpolation's noise can make it far too light.", "Coordinates of k are in the reciprocal axes of the conventional cell.", "The remaining notes are on the crystal's structure and ground state.", "In a crystal of molecules, the gap in r²SCAN+rVV10 was typically 35 to 45% narrower than by G₀W₀ in our tests."], "structure": {"cell": {"a": 8.477, "b": 8.91, "c": 10.444, "alpha": 74.4, "beta": 83.21, "gamma": 69.2}, "sites": [["C", "2i", 0.0226, 0.3062, 0.4653], ["C", "2i", 0.0206, 0.0917, 0.7901], ["C", "2i", 0.0524, 0.3414, 0.8269], ["C", "2i", 0.091, 0.1393, 0.3066], ["C", "2i", 0.0743, 0.8614, 0.6867], ["C", "2i", 0.1068, 0.1685, 0.8562], ["C", "2i", 0.1396, 0.2197, 0.383], ["C", "2i", 0.1299, 0.4205, 0.8835], ["C", "2i", 0.1442, 0.686, 0.5308], ["C", "2i", 0.1926, 0.7717, 0.6039], ["C", "2i", 0.2379, 0.0755, 0.9447], ["C", "2i", 0.2586, 0.3277, 0.9731], ["C", "2i", 0.3117, 0.1558, 0.0038], ["C", "2i", 0.4631, 0.7653, 0.4171], ["C", "2i", 0.4894, 0.4404, 0.2038], ["H", "2i", 0.0499, 0.5873, 0.2412], ["H", "2i", 0.0609, 0.3672, 0.5267], ["H", "2i", 0.089, 0.5545, 0.8591], ["H", "2i", 0.1793, 0.0777, 0.2385], ["H", "2i", 0.2695, 0.2151, 0.3769], ["H", "2i", 0.2448, 0.9054, 0.7814], ["H", "2i", 0.2357, 0.616, 0.4682], ["H", "2i", 0.2792, 0.9411, 0.9704], ["H", "2i", 0.2945, 0.6633, 0.1878], ["H", "2i", 0.3167, 0.3894, 0.0194], ["H", "2i", 0.3892, 0.6149, 0.0376], ["H", "2i", 0.4106, 0.084, 0.075], ["H", "2i", 0.3652, 0.8654, 0.3563], ["H", "2i", 0.4181, 0.2098, 0.5982], ["H", "2i", 0.4781, 0.6462, 0.3987], ["O", "2i", 0.1285, 0.84, 0.2412], ["O", "2i", 0.4031, 0.6574, 0.8558], ["O", "2i", 0.4146, 0.9139, 0.612], ["N", "2i", 0.1201, 0.9456, 0.7626], ["N", "2i", 0.3837, 0.5857, 0.1393], ["N", "2i", 0.4702, 0.4068, 0.3415], ["S", "2i", 0.4068, 0.7651, 0.5851]], "relaxed_in": "r²SCAN+rVV10", "starting_structure": "a measured one from the Crystallography Open Database"}, "values": {"electron_mass_mₑ": 3.6, "electron_masses_by_direction_mₑ": {"at 2° from b": 1.2, "along [10−1]": "over 50", "at 18° from [1−11]": "over 50"}, "electron_density_of_states_mass_mₑ": 5.9, "effective_density_of_conduction_states_at_300_K_per_cm3": 3.6e+20, "conduction_bottom_at": "zone-boundary point k = (0, 0.5, 0.5)", "distance_to_the_next_conduction_band_eV": 0.15, "hole_mass_mₑ": 11, "hole_masses_by_direction_mₑ": {"at 11° from b": 4.7, "at 13° from the normal to the ab plane": 20, "at 7° from the normal to the bc plane": "over 50"}, "hole_density_of_states_mass_mₑ": 7.6, "effective_density_of_valence_states_at_300_K_per_cm3": 5.3e+20, "valence_top_at": "zone-boundary point k = (0.5, 0.5, 0)", "distance_to_the_next_valence_band_eV": 0.0}, "ground_state": {"method": "r²SCAN+rVV10", "program": "dft", "energy_above_hull_meV_per_atom": 220, "magnetic_order": "none"}, "notes_on_the_results": {"notes": ["Electrons, whose edge lies at the zone-boundary point k = (0, 0.5, 0.5): 1.25 mₑ at 2° from b, 57 along [10−1] and 64 at 18° from [1−11], with a harmonic mean of 3.59. Their density-of-states mass, with all bands and valleys, is 5.95 mₑ. At the edge's own wavevector, the next band lies 0.24 eV higher. Among the states within 0.1 eV of the edge, that vertical distance falls to about 0.15 eV.", "Holes, whose edge lies at the zone-boundary point k = (0.5, 0.5, 0): 4.72 mₑ at 11° from b, 20.4 at 13° from the normal to the ab plane and 68 at 7° from the normal to the bc plane, with a harmonic mean of 10.9. Their density-of-states mass, with all bands and valleys, is 7.61 mₑ. At the edge's own wavevector, the next band lies 0.11 eV lower. Among the states within 0.1 eV of the edge, that vertical distance falls to zero.", "The remaining notes are on the crystal's structure and ground state.", "Its volume ends 6% smaller than in the measured structure from which it began. The calculation leaves out thermal and zero-point expansion."], "on_the_method": {"known_error": "We have no test on crystals of molecules or on bands as narrow as its electrons' and holes', whose masses depend strongly on the functional, and whose real carriers often hop as small polarons."}}, "run_times": {"this_property": ["r²SCAN+rVV10 single point with band energies, 5 runs (74 atoms, 18 k-points): from 32 s (bands at 253 k-points) to 2.2 min (bands at 320 k-points) on 16 vCPUs, summing to 5.3 min.", "BoltzTraP2, band interpolation and Boltzmann transport (74 atoms, 8 bands, 540 irreducible k-points): 6 s on 4 vCPUs (AMD EPYC).", "Together these used 85 vCPU-minutes."]}}